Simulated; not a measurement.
{"formula": "NdMn2O5", "space_group": "Pbam", "property": "electric field gradients and quadrupole couplings", "method": {"name": "r²SCAN+U (U = 1.7 eV on Mn)", "program": "our DFT code", "known_error": "In our tests on 74 crystals, none a known magnet or with a U, 83 quadrupole couplings lay typically 10% from the measured ones, but small ones can be far off, and in four salts with nearly degenerate d orbitals Fe's Mössbauer splittings were mostly 1.6 to 3 times too large."}, "notes": ["The gradients are for atoms at rest. Vzz is the tensor's principal value of largest size. A coupling is the size of eQVzz/h, for the isotope's tabulated quadrupole moment Q (Stone, IAEA, INDC(NDS)-0833, 2021). A site's number counts its element's sites in the structure's order.", "Any hyperfine field from the 4f moments of Nd is left out.", "The remaining notes are on the crystal's structure and ground state.", "Nd is calculated as trivalent, with its 4f electrons held in the core, so their moment and levels are left out. Its PAW file is pslibrary's, regenerated with an added f projector that was set by agreement with VASP.", "In our tests on oxides, the gap in r²SCAN with a U missed measured ones by 0.5 eV on average, and was about as often too wide as too narrow.", "r²SCAN+U can choose the wrong magnetic order, or give one to a crystal that really has none."], "caution": "Some of these results are doubtful; see the notes after them.", "values": {"sites": {"Nd": {"Vzz_1e21_V_per_m2": null}, "Mn1": {"Vzz_1e21_V_per_m2": -1.17, "asymmetry": 0.79, "Vzz_axis": "along c", "isotope": "55Mn", "quadrupole_coupling_size_MHz": 9.35, "highest_NQR_line_MHz": 2.56}, "Mn2": {"Vzz_1e21_V_per_m2": 0.43, "asymmetry": 0.75, "isotope": "55Mn", "quadrupole_coupling_size_MHz": 3.4, "highest_NQR_line_MHz": 0.939}, "O1": {"Vzz_1e21_V_per_m2": -3.6, "asymmetry": 0.31, "isotope": "17O", "quadrupole_coupling_size_MHz": 2.23, "highest_NQR_line_MHz": 0.657}, "O2": {"Vzz_1e21_V_per_m2": -5.54, "asymmetry": 0.8, "isotope": "17O", "quadrupole_coupling_size_MHz": 3.43, "highest_NQR_line_MHz": 0.938}, "O3": {"Vzz_1e21_V_per_m2": -10.6, "asymmetry": 0.04, "isotope": "17O", "quadrupole_coupling_size_MHz": 6.54, "highest_NQR_line_MHz": 1.96}, "O4": {"Vzz_1e21_V_per_m2": 6.39, "asymmetry": 0.49, "isotope": "17O", "quadrupole_coupling_size_MHz": 3.95, "highest_NQR_line_MHz": 1.14}}}, "structure": {"cell": {"a": 7.518, "b": 8.65, "c": 5.728}, "sites": [["Nd", "4g", 0.1414, 0.3275, 0], ["Mn", "4e", 0, 0, 0.2577], ["Mn", "4h", 0.0888, 0.6492, 0.5], ["O", "4f", 0, 0.5, 0.2781], ["O", "4g", 0.1566, 0.0515, 0], ["O", "4h", 0.1515, 0.0626, 0.5], ["O", "8i", 0.0977, 0.7943, 0.2494]], "relaxed_in": "r²SCAN+U (U = 1.7 eV on Mn)", "starting_structure": "a measured one from the Crystallography Open Database"}, "ground_state": {"method": "r²SCAN+U", "program": "our DFT code", "energy_above_hull_meV_per_atom": 0, "magnetic_order_without_4f_moments": "antiferromagnetic"}, "notes_on_the_results": {"notes": ["In 10²¹ V/m², Vzz comes out as +11.7 (asymmetry 0.46) at Nd. That isn't given as a value, since the 4f electrons are frozen as a round shell, which leaves out their own gradient.", "By Löwdin's projections, Mn1's d orbitals hold 4.97 electrons, and dxy + dx²−y² − (dxz + dyz)/2 − dz² is +0.02, with z along the axis of Vzz; Mn2's d orbitals hold 5.03 electrons, and dxy + dx²−y² − (dxz + dyz)/2 − dz² is −0.35, with z along the axis of Vzz. These counts move charge from anions to cations, so they compare only between sites with like neighbours, and to about 0.03 electron. A positive imbalance makes Vzz more positive, but uneven p orbitals, which aren't counted, often outweigh it.", "The gradients are those of the magnetic state, whose order, uneven filling of the orbitals or slight distortion can give a site a gradient or an asymmetry that the structure's symmetry forbids. Where it makes a site's atoms differ, the largest is given. Vzz runs from −0.25 to +0.43 at Mn2 and from −10.6 to −9.8 at O3. An NQR line leaves out the hyperfine field of that order, which would split it.", "Where the asymmetry is near 1, Vzz's sign and axis say little.", "The remaining notes are on the crystal's structure and ground state.", "The electrons with a U may settle in several states, and this is the lowest that a search found in this cell."]}, "run_times": {"this_property": ["Our DFT code, r²SCAN+U single point with electric field gradients (64 atoms, 60 k-points, spin-polarised): 2.1 min on 16 vCPUs (AMD EPYC).", "Our DFT code, r²SCAN+U single point (64 atoms, 60 k-points, spin-polarised): 3.2 min on 16 vCPUs (AMD EPYC).", "Together these used 84 vCPU-minutes."]}}